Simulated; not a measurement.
{"series": "MoO2F2* → MoOF2* + O*, on the clean faces of conductors", "what_changes": "the face", "about": "These values are gathered from the members' own records, and the series may have further members that aren't given here. A pair of members is compared in the methods that have both. The methods disagree on it if two put it in opposite orders, each by more than any stated margin, and it's otherwise too close to tell if one is within that margin. Signs are counted likewise. A percentage is null where the mean size is within the margin. Agreement between methods doesn't show that they're right.", "quantities": [{"quantity": "the reaction's energy, in eV", "methods_and_checks": ["Plane-wave PAW DFT. rev-vdW-DF2 made the structures and vibrations, from starts that learned potentials proposed, and r²SCAN+rVV10, optB88-vdW and RPBE are single points on those structures. optB88-vdW is close kin to rev-vdW-DF2, so their agreement shows little, and RPBE has no dispersion, so it binds large fragments too weakly. A star marks what is adsorbed. Each fragment is alone in its cell on a clean face, where a film that grows is crowded and rough. Energies are electronic, with no zero-point energy unless they say so. Against 9 binding energies of H, O and small molecules on Ru, Rh and Ir, derived from measurements, the mean absolute error was 0.33 eV (29% of the mean size) in rev-vdW-DF2, 0.49 (43%) in r²SCAN+rVV10, 0.33 (29%) in optB88-vdW and 0.29 (25%) in RPBE. In rev-vdW-DF2, all of them were too strong. RPBE's error is mostly that of NH₃ and two alkanes, which it binds too weakly or not at all. In rev-vdW-DF2, 7 differences between them of over 0.2 eV (0.61 on average) were 25% off, and 100% had the right sign. So rev-vdW-DF2 missed our pass mark (0.2 eV and 25%, with differences under 50% off and 85% right in sign). Trends between faces are barely tested. No measured case had a halogen, a precursor or a large ligand, or was on Mo or a compound. In all 26 whole reactions that were checked against tabulated enthalpies (of metal halides, carbonyls and RuO₄), all four methods put the way from the gaseous precursor to the film too far uphill, by a mean 1.6 to 1.9 eV a molecule (47% to 57% of the mean size). Their spread doesn't show this error, and how it's shared among the steps is unknown."], "members": [{"member": "Mo(110)", "rev-vdW-DF2": -0.38, "r²SCAN+rVV10": -0.44, "optB88-vdW": -0.4, "RPBE": -0.38}, {"member": "Mo(111)", "rev-vdW-DF2": -0.03, "r²SCAN+rVV10": -0.02, "optB88-vdW": -0.02, "RPBE": 0.0}, {"member": "Mo(321)", "rev-vdW-DF2": -0.29, "r²SCAN+rVV10": -0.28, "optB88-vdW": -0.31, "RPBE": -0.4}], "agreement": {"margin": 0.05, "all methods but RPBE": {"on_each_member's_sign": {"agree": 2, "disagree": 0, "too_close_to_tell": 1}, "on_each_pair's_order": {"agree": 3, "disagree": 0}}, "all methods": {"on_each_member's_sign": {"agree": 2, "disagree": 0, "too_close_to_tell": 1}, "on_each_pair's_order": {"agree": 2, "disagree": 0, "too_close_to_tell": 1}}, "r²SCAN+rVV10 against rev-vdW-DF2": {"on_each_member's_sign": {"agree": 2, "disagree": 0, "too_close_to_tell": 1}, "on_each_pair's_order": {"agree": 3, "disagree": 0}, "mean_difference": -0.0133, "mean_absolute_difference_as_percent_of_the_mean_size": 11.4, "mean_absolute_difference_in_changes_between_members_as_percent_of_their_mean_size": 20.0}, "optB88-vdW against rev-vdW-DF2": {"on_each_member's_sign": {"agree": 2, "disagree": 0, "too_close_to_tell": 1}, "on_each_pair's_order": {"agree": 3, "disagree": 0}, "mean_difference": -0.01, "mean_absolute_difference_as_percent_of_the_mean_size": 7.1, "mean_absolute_difference_in_changes_between_members_as_percent_of_their_mean_size": 8.6}, "RPBE against rev-vdW-DF2": {"on_each_member's_sign": {"agree": 2, "disagree": 0, "too_close_to_tell": 1}, "on_each_pair's_order": {"agree": 2, "disagree": 0, "too_close_to_tell": 1}, "mean_difference": -0.0267, "mean_absolute_difference_as_percent_of_the_mean_size": 20.0, "mean_absolute_difference_in_changes_between_members_as_percent_of_their_mean_size": 40.0}}}, {"quantity": "the barrier, as the rise from the reactants to the highest of them, the top and the products, in eV", "methods_and_checks": ["Plane-wave PAW DFT. rev-vdW-DF2 made the structures and vibrations, from starts that learned potentials proposed, and r²SCAN+rVV10, optB88-vdW and RPBE are single points on those structures. optB88-vdW is close kin to rev-vdW-DF2, so their agreement shows little, and RPBE has no dispersion, so it binds large fragments too weakly. A star marks what is adsorbed. Each fragment is alone in its cell on a clean face, where a film that grows is crowded and rough. Energies are electronic, with no zero-point energy unless they say so. Against 15 barriers of small molecules on Ru, Rh, Ir and NiAl, derived from measurements (three are those of functionals that match molecular beams, one of them RPBE), the mean absolute error was 0.41 eV (46% of the mean size) in rev-vdW-DF2, 0.50 (55%) in r²SCAN+rVV10, 0.35 (39%) in optB88-vdW and 0.16 (18%) in RPBE. On average rev-vdW-DF2 put the 7 from the gas 0.56 eV (77%) too low, the 5 splittings on the surface 0.29 eV (31%) too low and the 3 recombinations 0.28 eV (22%) too high. In rev-vdW-DF2, 29 differences between them of over 0.2 eV (0.87 on average) were 58% off, and 86% had the right sign. So rev-vdW-DF2 missed our pass mark (0.2 eV and 25%, with differences under 50% off and 85% right in sign). RPBE met it. Trends between faces are barely tested. No measured case had a halogen, a precursor or a large ligand, or was on Mo or a silicide. In all 26 whole reactions that were checked against tabulated enthalpies (of metal halides, carbonyls and RuO₄), all four methods put the way from the gaseous precursor to the film too far uphill, by a mean 1.6 to 1.9 eV a molecule (47% to 57% of the mean size). Their spread doesn't show this error, and how it's shared among the steps is unknown."], "members": [{"member": "Mo(110)", "note": "On PET-MAD the molecule broke as it landed in 37 of 112 tries, so it probably also has a faster way to split than this one.", "rev-vdW-DF2": 0.22, "r²SCAN+rVV10": 0.19, "optB88-vdW": 0.18, "RPBE": 0.19}, {"member": "Mo(111)", "rev-vdW-DF2": 0.71, "r²SCAN+rVV10": 0.8, "optB88-vdW": 0.69, "RPBE": 0.61}, {"member": "Mo(321)", "note": "On PET-MAD the molecule broke as it landed in 21 of 112 tries, so it probably also has a faster way to split than this one.", "rev-vdW-DF2": 0.4, "r²SCAN+rVV10": 0.42, "optB88-vdW": 0.37, "RPBE": 0.2}], "agreement": {"margin": 0.05, "all methods but RPBE": {"on_each_member's_sign": {"agree": 3, "disagree": 0}, "on_each_pair's_order": {"agree": 3, "disagree": 0}}, "all methods": {"on_each_member's_sign": {"agree": 3, "disagree": 0}, "on_each_pair's_order": {"agree": 2, "disagree": 0, "too_close_to_tell": 1}}, "r²SCAN+rVV10 against rev-vdW-DF2": {"on_each_member's_sign": {"agree": 3, "disagree": 0}, "on_each_pair's_order": {"agree": 3, "disagree": 0}, "mean_difference": 0.0267, "mean_absolute_difference_as_percent_of_the_mean_size": 10.5, "mean_absolute_difference_in_changes_between_members_as_percent_of_their_mean_size": 24.5}, "optB88-vdW against rev-vdW-DF2": {"on_each_member's_sign": {"agree": 3, "disagree": 0}, "on_each_pair's_order": {"agree": 3, "disagree": 0}, "mean_difference": -0.03, "mean_absolute_difference_as_percent_of_the_mean_size": 6.8, "mean_absolute_difference_in_changes_between_members_as_percent_of_their_mean_size": 4.1}, "RPBE against rev-vdW-DF2": {"on_each_member's_sign": {"agree": 3, "disagree": 0}, "on_each_pair's_order": {"agree": 2, "disagree": 0, "too_close_to_tell": 1}, "mean_difference": -0.11, "mean_absolute_difference_as_percent_of_the_mean_size": 24.8, "mean_absolute_difference_in_changes_between_members_as_percent_of_their_mean_size": 34.7}}}]}